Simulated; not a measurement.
{"formula": "Bi3TiTaO9", "space_group": "P2_1", "property": "refractive index and optical absorption", "method": {"name": "r²SCAN by independent particles, moved to HSE06's gap, without excitons, local fields, phonons or spin–orbit coupling", "program": "dft", "known_error": "In our tests on 54 crystals with direct gaps over 1.2 eV, it missed the refractive index measured below the gap by 3% on average, while Abbe numbers were about a quarter too high, and absorption near the edge was often only half the measured."}, "notes": ["If p, d or f levels of Bi form a band edge, spin–orbit coupling mixes them, which can brighten a weak or forbidden transition, though not one that parity forbids, and can shrink the spread between polarisations.", "The onsets share the error of HSE06's gap. In our tests on 35 oxides of early transition metals to which it gave over 4 eV, HSE06's gap was always wider than the measured one, mostly an edge of absorption, by 1.0 eV on average.", "Coordinates of k are in the reciprocal axes of the conventional cell.", "The remaining notes are on the crystal's structure and ground state.", "With spin–orbit coupling a gap in r²SCAN is usually too narrow, so it needn't be nearer the real one than the gap without."], "caution": "Some of these results are doubtful; see the notes after them.", "values": {"refractive_index_at_long_wavelengths": 2.33, "electronic_permittivity": 5.41, "refractive_index_at_589_nm": 2.4, "refractive_index_at_589_nm_by_polarisation": {"nearly perpendicular to the ab plane": 2.38, "along b": 2.39, "at 9° from a": 2.43}, "birefringence_at_long_wavelengths": 0.044, "birefringence_at_589_nm": 0.052, "abbe_number": 25, "onset_of_direct_absorption_at_1_per_μm_eV": 4.3, "onset_above_band_gap_eV": 0.22, "onset_of_direct_absorption_at_10_per_μm_eV": 4.92, "direct_absorption_at_589_nm_per_μm": 0, "efficiency_of_an_ideal_solar_cell_0.5_μm_thick_by_direct_absorption_percent": 0.0}, "structure": {"cell": {"a": 5.39, "b": 5.445, "c": 12.974, "beta": 101.76}, "sites": [["Bi", "2a", 0.0257, 0, 0.1004], ["Bi", "2a", 0.2587, 0.0091, 0.501], ["Bi", "2a", 0.428, 0.9932, 0.8985], ["Ti", "2a", 0.3341, 0.5609, 0.6762], ["Ta", "2a", 0.1654, 0.5642, 0.3262], ["O", "2a", 0.0316, 0.5666, 0.1822], ["O", "2a", 0.0321, 0.7985, 0.631], ["O", "2a", 0.0965, 0.2993, 0.6324], ["O", "2a", 0.2395, 0.77, 0.9994], ["O", "2a", 0.2605, 0.2704, 0.9995], ["O", "2a", 0.3236, 0.6019, 0.4973], ["O", "2a", 0.3406, 0.5747, 0.8136], ["O", "2a", 0.3678, 0.8788, 0.3295], ["O", "2a", 0.4702, 0.3763, 0.3309]], "relaxed_in": "r²SCAN", "starting_structure": "a guess, made by putting other elements into another crystal's structure, and relaxing or resizing it with learned potentials"}, "ground_state": {"method": "r²SCAN", "program": "dft", "energy_above_hull_meV_per_atom": 0, "magnetic_order": "none"}, "notes_on_the_results": {"notes": ["Every transition is moved up by 1.06 eV, which makes the least direct gap 4.29 eV, as in HSE06. The band gap in HSE06 is 4.09 eV, and without phonons nothing is absorbed between the two.", "The transition across r²SCAN's least direct gap, at a point near k = (0.12, 0, 0.01), is weak: its Kane energy 2|p|²/m is 0.16 eV, as a mean over polarisations. The first transition at that point whose mean Kane energy is 1 eV or more lies 0.86 eV higher.", "Some polarisation reaches 1 per μm at 4.29 eV, and at 4.49 eV all of them do, a spread of 0.20 eV. The first polarisation lies along a and the last perpendicular to the ab plane, 87° apart.", "Up to 11 eV, the mean ε₂, smoothed, has a peak of 9.1 at 6.9 eV.", "Spin–orbit coupling, which is left out, narrows the least direct gap by 0.49 eV, and may move the onsets by as much.", "The remaining notes are on the crystal's structure and ground state.", "Without spin–orbit coupling, a wide gap in r²SCAN of an oxide of Bi is typically within about 10% of the measured edge of absorption."]}, "run_times": {"this_property": ["HSE06 single point with band energies (28 atoms, 18 k-points, bands at 9 k-points): 2.2 min on 16 vCPUs (AMD EPYC).", "r²SCAN single point with independent-particle optics (28 atoms, 48 k-points, 102 empty bands): 16 min on 4 vCPUs (AMD EPYC).", "r²SCAN single point with independent-particle optics (28 atoms, 48 k-points, 1 k-point for the optics, 64 empty bands): 24 s on 16 vCPUs (AMD EPYC).", "Together these used 1.8 vCPU-hours."]}}